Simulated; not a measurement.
{"formula": "Sr2UN3", "space_group": "Fddd", "property": "orbital make-up of the electronic states", "method": {"name": "r²SCAN, with Löwdin's projections of the states", "program": "our DFT code", "known_error": "In our tests on 61 crystals, our DFT code and VASP agreed within 0.05 eV on a centre and 1 point on a share nine times in ten, but another choice of orbitals often changes a share by 10 to 60% of itself, and typically moves a centre by 0.1 eV, or by 0.3 for an early metal's d and 0.7 for a metal's p."}, "notes": ["Our DFT code projects the states on free atoms' orbitals, made orthogonal by Löwdin's method, and our own script averages over energy, so counts and shares are approximate.", "A shell's centre is the mean energy of the middle 80% of its filled states, over all its element's atoms, and its marks are the means around their 10% and 90% points. Its count includes its share of the bonds, so a formally empty shell has one too.", "What a shell has below the lowest energy that is counted, as in the 2s bands of N, O and F, is left out, so its count can be short.", "Energies are from the valence-band top, and states are counted down to −12 eV. A shell may have gaps between its marks, so its centre is a mean and needn't be a level. Weight in a distant band can pull a mark far out, and the centre too.", "In reality the 5f states of U are much changed by spin–orbit coupling and by correlation, which are left out, so their figures are only a rough guide.", "The shares of the highest filled and the lowest empty state are means over any states that are degenerate with them. Those within 0.3 eV can differ, since a flatter band nearby can outweigh that state.", "The rest of the states lies in shells that aren't named, such as most elements' outer s, or in no orbital, as between the atoms. Most metals' empty p shells aren't projected on, so their neighbours' counts and shares take in part of that weight.", "The empty d shell of Sr is projected on for the shares, and not for the counts.", "The d shells of Sr and U are wide enough to take in part of the neighbours' states, so their weight in the filled states can be too high.", "The remaining notes are on the crystal's structure and ground state.", "A partly filled 5f shell has several states in r²SCAN, and a calculation can end in one that is up to 0.1 eV per atom above the lowest, with another gap and another ranking of the magnetic orders. In our tests against measurement, r²SCAN bound U₂N₃ too strongly, by 0.12 to 0.15 eV per atom, though it had UN's formation energy right.", "The ground state's moments on uranium are the spins alone, without the orbital moments that spin–orbit coupling brings. The real moments on uranium, and their order, may be quite different, or they may vanish.", "r²SCAN puts the filled 5f levels of uranium too high and the empty ones too low, so the real gap may be much wider than r²SCAN's.", "With spin–orbit coupling a gap in r²SCAN is usually too narrow, so it needn't be nearer the real one than the gap without.", "r²SCAN can choose the wrong magnetic order, or give one to a crystal that really has none."], "values": {"filled_shells": {"U 6d": {"electrons_per_atom": 1.9, "centre_eV": -3.01, "lower_mark_eV": -3.9, "upper_mark_eV": -1.9}, "U 5f": {"electrons_per_atom": 2.7, "centre_eV": -1.25, "lower_mark_eV": -2.8, "upper_mark_eV": 0.0}, "N 2p": {"electrons_per_atom": 4.2, "centre_eV": -2.32, "lower_mark_eV": -3.5, "upper_mark_eV": -1.4}}, "shares_within_0.3_eV_of_the_valence_band_top_percent": {"U 5f": 93, "Sr 4d": 4, "N 2p": 3, "the rest": 1}, "shares_within_0.3_eV_of_the_conduction_band_bottom_percent": {"Sr 4d": 61, "U 5f": 19, "U 6d": 15, "N 2p": 2, "the rest": 3}, "shares_of_the_highest_filled_state_percent": {"U 5f": 95, "Sr 4d": 2, "N 2p": 2, "the rest": 1}, "shares_of_the_lowest_empty_state_percent": {"Sr 4d": 67, "U 6d": 19, "U 5f": 7, "N 2p": 2, "the rest": 4}}, "structure": {"origin_choice": 2, "cell": {"a": 7.291, "b": 10.301, "c": 21.591}, "sites": [["Sr", "16g", 0.125, 0.125, 0.0428], ["Sr", "16g", 0.125, 0.125, 0.374], ["U", "16g", 0.125, 0.125, 0.5413], ["N", "16e", 0.4246, 0.125, 0.125], ["N", "32h", 0.1014, 0.3521, 0.7184]], "relaxed_in": "r²SCAN", "starting_structure": "a guess, made by putting other elements into another crystal's structure, and relaxing or resizing it with learned potentials"}, "ground_state": {"method": "r²SCAN", "program": "our DFT code", "energy_above_hull_meV_per_atom": 0, "magnetic_order": "antiferromagnetic"}, "run_times": {"this_property": ["Our DFT code, r²SCAN single point with density of states, 2 runs (24 atoms, 5×5×5 k-mesh, 10×10×10 k-mesh for the density of states, spin-polarised): 4.0 to 11 min each on 16 vCPUs.", "Of these, the runs added for the analysis of the shells (methods run: r²SCAN) used 3.0 vCPU-hours.", "Of these, the runs added for the analysis of the band edges (methods run: r²SCAN) used 64 vCPU-minutes.", "A calculation may also rest on runs that weren't added for it."]}}